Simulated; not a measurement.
{"series": "Crystals of M(C15H26P)(CO) (C15H26P is CCP(CC)CC[c-]1c(C)c(C)c(C)c1C)", "what_changes": "the metal M, or the crystal's form", "about": "These values are gathered from the members' own records, and the series may have further members that aren't given here. A pair of members is compared in the methods that have both. The methods disagree on it if two put it in opposite orders, each by more than any stated margin, and it's otherwise too close to tell if one is within that margin. Signs are counted likewise. A percentage is null where the mean size is within the margin. Agreement between methods doesn't show that they're right.", "quantities": [{"quantity": "the static energy of sublimation, in kJ/mol", "methods_and_checks": ["Plane-wave PAW DFT in VASP 6.6.1, at 520 eV, without spin–orbit coupling. rev-vdW-DF2 relaxed the crystal, with its cell and in its starting symmetry unless a mode at Γ proved clearly unstable, and the free molecule. r²SCAN-D4, r²SCAN+rVV10 and, in all but the dearest crystals, PBE0-D4 are single points on those structures. The compound is taken to stay this crystal and to evaporate whole: melting, other crystal forms, the loss of a ligand and decomposition weren't calculated, so a value doesn't show that it can be sublimed. In a check against measurements, rev-vdW-DF2 met our marks for enthalpies and temperatures, but missed our mark for changes between like compounds. They're mostly halides, carbonyls, cyclopentadienyls and β-diketonates, with no amide or alkoxide. Some vibrations, single points and gases' shapes were redone after its first scores. On 69 measured crystals the enthalpy's mean error was 13% in rev-vdW-DF2, 13% in r²SCAN-D4, 19% in r²SCAN+rVV10 and 11% in PBE0-D4, with biases of +8%, +3%, +17% and +3%. Part of that is the measurements', as two of one compound differ by 13% on average, in the 39 that have several. In rev-vdW-DF2 the change between 92 like pairs was off by 14 kJ/mol (81% of its mean size), with the right sign in 40 of the 53 changes of 10 kJ/mol or more. On 29, the kelvins at which a measured pressure is reached were off by 8%, 12%, 8% and 12%, in that order of methods, and the pressures by a mean 1.0, 1.6, 1.0 and 1.7 powers of ten. For the 16 metal-organics, hypothetical packings included, log10 of the calculated pressure over the measured one averaged +1.2, +1.9, +0.1 and +2.4, and 9 M(acac)3's entropies of sublimation were 12 to 20% too high, which r²SCAN+rVV10's high enthalpies offset. Hypothetical packings were off by 24% in 25 enthalpies and 15% in 6 temperatures, in rev-vdW-DF2. The worst temperature, ZrBr4's, was off by -44%."], "members": [{"member": "Co(C15H26P)(CO) in P2_12_12_1, COD 7006571", "rev-vdW-DF2": 118.4, "r²SCAN-D4": 106.8, "r²SCAN+rVV10": 122.8, "PBE0-D4": 100.6}, {"member": "Ir(C15H26P)(CO) in P2_1/c, COD 7006567", "rev-vdW-DF2": 134.8, "r²SCAN-D4": 123.8, "r²SCAN+rVV10": 140.0, "PBE0-D4": 119.7}], "agreement": {"margin": 2.0, "all methods": {"on_each_member's_sign": {"agree": 2, "disagree": 0}, "on_each_pair's_order": {"agree": 1, "disagree": 0}}, "r²SCAN-D4 against rev-vdW-DF2": {"on_each_member's_sign": {"agree": 2, "disagree": 0}, "on_each_pair's_order": {"agree": 1, "disagree": 0}, "mean_difference": -11.3, "mean_absolute_difference_as_percent_of_the_mean_size": 8.9, "mean_absolute_difference_in_changes_between_members_as_percent_of_their_mean_size": 3.7}, "r²SCAN+rVV10 against rev-vdW-DF2": {"on_each_member's_sign": {"agree": 2, "disagree": 0}, "on_each_pair's_order": {"agree": 1, "disagree": 0}, "mean_difference": 4.8, "mean_absolute_difference_as_percent_of_the_mean_size": 3.8, "mean_absolute_difference_in_changes_between_members_as_percent_of_their_mean_size": 4.9}, "PBE0-D4 against rev-vdW-DF2": {"on_each_member's_sign": {"agree": 2, "disagree": 0}, "on_each_pair's_order": {"agree": 1, "disagree": 0}, "mean_difference": -16.5, "mean_absolute_difference_as_percent_of_the_mean_size": 13.0, "mean_absolute_difference_in_changes_between_members_as_percent_of_their_mean_size": 16.5}}}]}